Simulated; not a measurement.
{"formula": "GaTeCl", "space_group": "Pnnm", "property": "point defect", "of": {"defect": "Cl on Te's site"}, "method": {"name": "r²SCAN+rVV10 supercell at one k-point, searched from several starting structures in PBEsol, corrected for its size, and set against HSE06's band edges", "program": "VASP 6.6.1, with our DFT code for the band edges and the permittivity, and pydefect 0.10.1 for the correction"}, "notes": ["Charges from +1 to −3 were calculated, in a supercell of 48 atoms whose images lie 10.0 Å apart. There, at one mean-value k-point, away from Γ, VASP relaxed 19 defect structures with PBEsol, and then, with r²SCAN+rVV10, the best at each charge that the defect held. A relaxation stops, often at its first step in the second functional, once it is predicted to gain under 4 meV more in the first or 8 meV in the second, and that gain is counted. One that runs out of steps may have up to 50 meV left. The size correction (after Kumagai and Oba) uses a static permittivity of 5.5 to 11.6 by axis.", "The remaining notes are on the crystal's structure and ground state.", "The gap in r²SCAN+rVV10 is typically 20 to 30% too narrow, by our tests.", "With spin–orbit coupling a gap in r²SCAN+rVV10 is usually too narrow, so it needn't be nearer the real one than the gap without."], "caution": "Some of these results are doubtful; see the notes after them.", "values": {"host_band_gap_eV": 3.03, "stable_charges": [1, -1], "transition_levels": [{"charges": "+1/-1", "above_valence_band_eV": 1.62, "below_conduction_band_eV": 1.41}], "formation_energy_with_fermi_level_at_valence_band_top_eV": {"+1": -0.1, "0": 1.65, "-1": 3.15, "-2": 6.24, "-3": 9.53}, "formation_energy_with_fermi_level_in_mid_gap_eV": 1.42, "growth_for_these_energies": {"favours_the_defect": "most", "chemical_potentials_from_elements_at_0_K_eV": {"Cl": -1.69, "Te": -0.55}, "in_equilibrium_with": ["solid GaCl₂ (structure by analogy)"]}, "opposite_growth": {"chemical_potentials_from_elements_at_0_K_eV": {"Cl": -1.75, "Te": -0.08}, "in_equilibrium_with": ["solid Ga₂Te₅ from the Materials Project", "solid Ga₃Te₃Cl from the Materials Project"], "adds_to_formation_energy_eV": 0.52}, "capture_of_a_carrier": {"charge_before": 0, "captures": "electron", "zero_phonon_line_eV": 1.53, "relaxation_energy_eV": 1.47, "mean_phonon_energy_meV": 11, "huang_rhys_factor": 129.4, "classical_barrier_to_nonradiative_capture_eV": 0.0, "emission_peak_if_radiative_eV": null, "emission_width_at_300_K_eV": null}}, "structure": {"cell": {"a": 5.847, "b": 14.401, "c": 4.086}, "sites": [["Ga", "4g", 0.0168, 0.1875, 0], ["Te", "4g", 0.2417, 0.3455, 0], ["Cl", "4g", 0.2622, 0.0727, 0]], "relaxed_in": "r²SCAN+rVV10", "starting_structure": "a measured one from the Crystallography Open Database"}, "ground_state": {"method": "r²SCAN+rVV10", "program": "our DFT code", "energy_above_hull_meV_per_atom": 0, "magnetic_order": "none"}, "notes_on_the_results": {"notes": ["Aligned by the mean electrostatic potential, HSE06's valence-band top lies 0.25 eV below r²SCAN+rVV10's, and its conduction-band bottom 0.26 eV above r²SCAN+rVV10's, whose gap is 2.52 eV with the supercell's settings. These values leave out spin–orbit coupling, which narrows the ground state's gap by 0.16 eV. Unless it is said below, a deep level stays put while those edges move, so its depth changes by that edge's shift.", "The level (+1/−1) takes more than one electron at once (negative U), and there the charge 0 lies 0.12 eV higher.", "At a charge of +1, it has 3 Ga at 2.52 to 2.59 Å, where Te had 3 Ga at 2.64 Å, and lies 0.6 Å off the site. At a charge of −1, it has 1 Ga at 2.21 Å, where Te had 3 Ga at 2.64 Å (of which 2 Ga are now 2.92 to 3.20 Å away), and lies 0.7 Å off the site, and 2 Ga atoms have moved 0.7 to 0.9 Å off their sites.", "At a charge of −3 it or the atoms near it can rearrange, but the best such structure that was found misses being stable by 0.32 eV where it comes nearest: it has 1 Ga at 2.20 Å, where Te had 3 Ga at 2.64 Å (of which 2 Ga are now 3.20 Å away), and lies 1.3 Å off the site, and 2 Ga atoms have moved 0.7 to 0.8 Å towards the defect's site.", "At a charge of 0 the defect can capture an electron from the conduction-band bottom, which frees 1.53 eV. The atoms then move, by 19.8 amu^½ Å in mass-weighted distance, and give 1.47 eV to phonons, so the emission peaks at 0.06 eV. Of that relaxation, 0.09 eV is the correction for the cell's size, mostly for the ions' polarisation beyond it. The motion and its forces are only those within the cell. By the forces that set off that motion, the phonons' mean energy is 11 meV, and so the Huang–Rhys factor is 129. That makes the band 0.30 eV wide at half its height in the cold, and 0.65 eV at 300 K. The two states' parabolas cross 0.00 eV up, which is the classical barrier to capture without light. Any error in HSE06's gap passes into these energies. This capture is at the level (0/−1), 1.50 eV above the valence-band top and 1.53 eV below the conduction-band bottom. That isn't among the levels above, since the state at a charge of 0 misses being stable by 0.12 eV where it comes nearest. In that state, with one unpaired electron and 47% of the atoms' spin on one Ga, it has 2 Ga at 2.39 Å, where Te had 3 Ga at 2.64 Å (of which 1 Ga is now 3.05 Å away), and lies 0.7 Å off the site. Stiff modes rule the phonons' mean energy, so the Huang–Rhys factor is a lower bound. By these energies so much of what the capture frees goes to phonons that it would hardly give light, so its peak and width are only for information. In our tests in GaN, this method's emission peaks were 0.15 to 0.9 eV too low.", "Cl₂ is taken as no richer than at 1000 K and 1 bar, and all else is at 0 K. With the Fermi level less than 0.10 eV above the valence-band top its energy is below zero, so it would form until it had pushed the Fermi level back.", "The size correction reaches 1.9 eV, so the energy at a charge of −3 is less sure. Only the nearest neighbours are listed, so longer bonds may be left out. HSE06 often makes so wide a gap too narrow, by a few tenths of an eV or, in the widest, by over 2 eV, so levels may lie further from one edge or both than is given, and one just inside the true gap may be missed. The edges' error also passes into the formation energies of charged states, and of those with a shallow or localised carrier.", "The remaining notes are on the crystal's structure and ground state.", "Learned potentials relaxed some other structures of this formula and put them higher, and DFT didn't calculate them, so one may still be lower."], "on_the_method": {"known_error": "This sort of defect wasn't checked systematically, but donors' levels deeper than 0.1 eV were 0.4 eV from measured ones on average, and anion vacancies' 0.6 eV; formation energies were 0.5 eV off for Schottky and Frenkel pairs, nearly all in halides, and a like calculation of neutral oxygen vacancies was 0.8 eV off."}}, "run_times": {"this_property": ["Our DFT code, r²SCAN single point, 2 runs (12 atoms): 10 s (24 k-points) and 18 s (112 k-points) on 4 vCPUs (AMD EPYC).", "Our DFT code, r²SCAN single point with band energies (12 atoms, 24 k-points, bands at 58 k-points): 9 s on 16 vCPUs (AMD EPYC).", "Our DFT code, r²SCAN single point with band energies, 2 runs (12 atoms, 24 k-points): 8 s (bands at 7 k-points) and 17 s (bands at 27 k-points) on 4 vCPUs (AMD EPYC).", "Our DFT code, HSE06 single point with band energies (12 atoms, 24 k-points, bands at 2 k-points): 72 s on 16 vCPUs (AMD EPYC).", "Our DFT code, r²SCAN single point with band energies (12 atoms, 64 k-points, bands at 4 k-points): 17 s on 4 vCPUs (Intel Xeon).", "Our DFT code, r²SCAN DFPT Γ-point phonons, permittivity and Born charges with their ground state (12 atoms, 48 k-points, 210-point k-mesh for the density and further k-points of its own for the field's response): 1.7 min on 16 vCPUs (AMD EPYC).", "pydefect, finite-size charge corrections, 22 runs: 2 to 3 s each on 4 vCPUs, summing to 58 s.", "Its runs, timed or not, include those on the perfect crystal, and any on an element, but not those behind its hull of competing phases."]}}